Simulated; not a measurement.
{"formula": "Mg3ZnO4", "space_group": "P-43m", "property": "point defect", "of": {"defect": "Mg vacancy"}, "method": {"name": "HSE06 supercell at one k-point, with the atoms held where r²SCAN left them after a search in PBEsol, and corrected for its size", "program": "VASP 6.6.1, with our DFT code for the band gap and the permittivities, and pydefect 0.10.1 for the correction", "known_error": "This sort of defect wasn't checked systematically, but donors' levels deeper than 0.1 eV were 0.3 eV from measured ones on average, and anion vacancies' 0.5 eV; it binds localised holes less deeply than our study in r²SCAN, by up to 2 eV in the widest gaps."}, "notes": ["The remaining notes are on the crystal's structure and ground state.", "The gap in r²SCAN is typically 20 to 30% too narrow, by our tests."], "caution": "Some of these results are doubtful; see the notes after them.", "values": {"stable_charges": null, "transition_levels": null}, "structure": {"cell": {"a": 4.557}, "sites": [["Mg", "3c", 0, 0.5, 0.5], ["Zn", "1a", 0, 0, 0], ["O", "4e", 0.2518, 0.2518, 0.2518]], "relaxed_in": "r²SCAN", "starting_structure": "a calculated one from the Alexandria database"}, "ground_state": {"method": "r²SCAN", "program": "our DFT code", "energy_above_hull_meV_per_atom": 107, "magnetic_order": "none"}, "notes_on_the_results": {"notes": ["Charges from +4 to −2 were calculated, in a supercell of 72 atoms whose images lie 10.2 Å apart. There, at one mean-value k-point, away from Γ, VASP relaxed 45 defect structures with PBEsol, and then, with r²SCAN, the best at each charge that the defect held. A relaxation stops, often at its first step in the second functional, once it is predicted to gain under 4 meV more in the first or 8 meV in the second, and that gain is counted. One that runs out of steps may have up to 50 meV left. The size correction (after Kumagai and Oba) uses a static permittivity of 6.3.", "VASP then ran HSE06 on four of the defect's structures and on the perfect cell, with the atoms held. Those are the states that were stable in r²SCAN or might become so, and the hybrid hasn't tested any other charge. The valence-band top is the perfect cell's highest level, moved by r²SCAN's step from its k-point to the true top, and the gap of 4.5 eV is HSE06's by our DFT code.", "Its levels in HSE06 aren't settled, since not every run finished soundly.", "Counting from the valence-band top, the study from r²SCAN's energies, in the same gap, has (+4/−1) unsettled at 0.26 eV; (−1/−2) at 3.09 eV. That study's energy at a charge of −1 isn't plain r²SCAN's, whose self-interaction tends to spread a carrier. The trapped hole's energy is taken from its orbital, as calculated in the same structure without that carrier. Not all of that study's levels are settled.", "These further numbers aren't settled. By HSE06's own states, at +4, −1 and −2, (+4/−1) lies 0.48 eV above the valence-band top, and (−1/−2) lies 2.06 eV below the conduction-band bottom.", "The remaining notes are on the crystal's structure and ground state.", "Another structure of this formula, one from the Materials Project in space group Pm-3m, lies 85 meV per atom below the crystal."]}, "run_times": {"this_property": ["Our DFT code, r²SCAN single point (8 atoms, 5×5×5 k-mesh): 5 s on 4 vCPUs (AMD EPYC).", "Our DFT code, HSE06 single point with band energies (8 atoms, 54 k-points, bands at 1 k-point): 9 s on 16 vCPUs (AMD EPYC).", "Our DFT code, r²SCAN single point with band energies (8 atoms, 256 k-points, bands at 4 k-points): 7 s on 4 vCPUs (AMD EPYC).", "Our DFT code, r²SCAN DFPT Γ-point phonons, permittivity and Born charges with their ground state (8 atoms, 5×5×5 k-mesh, further k-points of its own for the field's response): 24 s on 4 vCPUs (AMD EPYC).", "pydefect, finite-size charge corrections, 57 runs: 2 to 3 s each on 4 vCPUs (AMD EPYC), summing to 2.1 min.", "Its runs, timed or not, include those on the perfect crystal, and the semilocal search for the defect's structures."]}}